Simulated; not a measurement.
{"formula": "Li2CeBr6", "space_group": "P-31m", "property": "orbital make-up of the electronic states", "method": {"name": "r²SCAN+rVV10, with Löwdin's projections of the states", "program": "our DFT code", "known_error": "In our tests on 61 crystals, our DFT code and VASP agreed within 0.05 eV on a centre and 1 point on a share nine times in ten, but another choice of orbitals often changes a share by 10 to 60% of itself, and typically moves a centre by 0.1 eV, or by 0.3 for an early metal's d and 0.7 for a metal's p."}, "notes": ["Our DFT code projects the states on free atoms' orbitals, made orthogonal by Löwdin's method, and our own script averages over energy, so counts and shares are approximate.", "A shell's centre is the mean energy of the middle 80% of its filled states, over all its element's atoms, and its marks are the means around their 10% and 90% points. Its count includes its share of the bonds, so a formally empty shell has one too.", "Energies are from the valence-band top, and states are counted down to −12 eV, or −17 for Ce 5d and Br 4p. A shell may have gaps between its marks, so its centre is a mean and needn't be a level. Weight in a distant band can pull a mark far out, and the centre too.", "The shares of the highest filled and the lowest empty state are means over any states that are degenerate with them. Those within 0.3 eV can differ, since a flatter band nearby can outweigh that state.", "The rest of the states lies in shells that aren't named, such as most elements' outer s, or in no orbital, as between the atoms. Most metals' empty p shells aren't projected on, so their neighbours' counts and shares take in part of that weight.", "The d shell of Ce is wide enough to take in part of the neighbours' states, so its weight in the filled states can be too high.", "These states are calculated without spin–orbit coupling, which would split Br 4p and Ce 4f.", "The remaining notes are on the crystal's structure and ground state.", "r²SCAN leaves the 4f electron of trivalent Ce at the Fermi level, which can make an insulator a metal. A partly filled 4f shell has several states in r²SCAN, and a calculation can end in one that is up to 0.1 eV per atom above the lowest.", "The gap of a halide in r²SCAN+rVV10 is typically 25 to 35% too narrow, by our tests."], "caution": "The crystal's structure or ground state is in some doubt; see the notes after the results.", "structure": {"cell": {"a": 6.838, "c": 6.28}, "sites": [["Li", "2c", "1/3", "2/3", 0], ["Ce", "1a", 0, 0, 0], ["Br", "6k", 0.3385, 0, 0.2464]], "relaxed_in": "r²SCAN+rVV10", "starting_structure": "a calculated one, made by putting other elements into a structure from the Materials Project or the Crystallography Open Database and relaxing it with the learned potential PET-OMat"}, "values": {"filled_shells": {"Ce 5d": {"electrons_per_atom": 2.0, "centre_eV": null, "lower_mark_eV": null, "upper_mark_eV": -0.9}, "Ce 4f": {"electrons_per_atom": 1.0, "centre_eV": -0.57, "lower_mark_eV": -1.3, "upper_mark_eV": -0.2}, "Br 4p": {"electrons_per_atom": 5.4, "centre_eV": -1.12, "lower_mark_eV": -2.3, "upper_mark_eV": -0.2}}, "shares_within_0.3_eV_of_the_valence_band_top_percent": {"Br 4p": 95, "Ce 4f": 4, "Ce 5d": 1, "the rest": 1}, "shares_within_0.3_eV_of_the_conduction_band_bottom_percent": {"Ce 4f": 97, "Br 4p": 3}, "shares_of_the_highest_filled_state_percent": {"Br 4p": 100}, "shares_of_the_lowest_empty_state_percent": {"Ce 4f": 100}}, "ground_state": {"method": "r²SCAN+rVV10", "program": "our DFT code", "energy_above_hull_meV_per_atom": 0, "magnetic_order": "none"}, "notes_on_the_results": {"notes": ["Part of Ce 5d lies far down, among the s bands, which pull its lower mark down to −13.4 eV, and can pull its centre too, which comes out at −3.03 eV, so neither is given as a value.", "The remaining notes are on the crystal's structure and ground state.", "Its Ce comes out tetravalent, with no moment, which is doubtful in a compound without N, O, F or Cl: in our tests Ce was trivalent in all 30 such compounds that had a gap and a measured structure, though most of their formulas ask for that. So the real crystal, if it exists, may have moments on Ce, and then a narrower gap or none, whatever the method's usual error."]}, "run_times": {"this_property": ["Our DFT code, r²SCAN+rVV10 single point with density of states (9 atoms, 100 k-points, 900-point k-mesh for the density of states): 16 s on 16 vCPUs (AMD EPYC)."]}}